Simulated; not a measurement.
{"formula": "RbSbF5", "space_group": "P1", "property": "electric field gradients and quadrupole couplings", "method": {"name": "r²SCAN", "program": "dft", "known_error": "In our tests on 74 crystals, 83 quadrupole couplings of various elements lay typically 10% from the measured ones, and within 25% four times in five, though small ones can be far off."}, "notes": ["The gradients are for atoms at rest. Vzz is the tensor's principal value of largest size. A coupling is the size of eQVzz/h, for the isotope's tabulated quadrupole moment Q (Stone, IAEA, INDC(NDS)-0833, 2021). A site's number counts its element's sites in the structure's order.", "Spin–orbit coupling is left out, which can move the gradients at and beside Sb. In our tests it moved some heavy elements' by next to nothing, and Bi's in Bi₂Se₃ by over half.", "The remaining notes are on the crystal's structure and ground state.", "The gap of a halide in r²SCAN is typically 25 to 35% too narrow, by our tests."], "caution": "The crystal's structure or ground state is in some doubt; see the notes after the results.", "structure": {"cell": {"a": 5.039, "b": 5.391, "c": 10.224, "alpha": 113.08, "beta": 96.23, "gamma": 84.61}, "sites": [["Rb", "1a", 0, 0, 0], ["Rb", "1a", 0.0708, 0.4983, 0.4701], ["Sb", "1a", 0.5011, 0.6737, 0.212], ["Sb", "1a", 0.535, 0.2656, 0.7455], ["F", "1a", 0.1697, 0.496, 0.1864], ["F", "1a", 0.2324, 1.0932, 0.6328], ["F", "1a", 0.3371, 0.6036, 0.793], ["F", "1a", 0.2301, 0.9952, 0.2734], ["F", "1a", 0.4156, 0.2292, 0.9076], ["F", "1a", 0.6546, 0.3167, 0.5895], ["F", "1a", 0.5565, 0.7505, 0.4136], ["F", "1a", 0.7387, -0.0644, 0.7093], ["F", "1a", 0.6604, 1.307, 0.2037], ["F", "1a", 0.8282, 0.4478, 0.8679]], "relaxed_in": "r²SCAN", "starting_structure": "a calculated one from the Alexandria database"}, "values": {"sites": {"Rb1": {"Vzz_1e21_V_per_m2": -5.54, "asymmetry": 0.54, "isotope": "87Rb", "quadrupole_coupling_size_MHz": 17.9, "highest_NQR_line_MHz": 9.36}, "Rb2": {"Vzz_1e21_V_per_m2": -2.84, "asymmetry": 0.53, "isotope": "87Rb", "quadrupole_coupling_size_MHz": 9.16, "highest_NQR_line_MHz": 4.79}, "Sb1": {"Vzz_1e21_V_per_m2": -34.1, "asymmetry": 0.39, "Vzz_axis": "at 46° to its shortest bond (to F)", "isotope": "121Sb", "quadrupole_coupling_size_MHz": 447, "highest_NQR_line_MHz": 130}, "Sb2": {"Vzz_1e21_V_per_m2": -1.62, "asymmetry": 0.75, "Vzz_axis": "at 50° to its shortest bond (to F)", "isotope": "121Sb", "quadrupole_coupling_size_MHz": 21.2, "highest_NQR_line_MHz": 5.85}, "F1": {"Vzz_1e21_V_per_m2": 12.1, "asymmetry": 0.34}, "F2": {"Vzz_1e21_V_per_m2": 15.8, "asymmetry": 0.11}, "F3": {"Vzz_1e21_V_per_m2": 14.9, "asymmetry": 0.1}, "F4": {"Vzz_1e21_V_per_m2": 8.72, "asymmetry": 0.3}, "F5": {"Vzz_1e21_V_per_m2": 14.6, "asymmetry": 0.03}, "F6": {"Vzz_1e21_V_per_m2": 15.9, "asymmetry": 0.08}, "F7": {"Vzz_1e21_V_per_m2": 12.4, "asymmetry": 0.32}, "F8": {"Vzz_1e21_V_per_m2": 15.8, "asymmetry": 0.04}, "F9": {"Vzz_1e21_V_per_m2": 9.17, "asymmetry": 0.19}, "F10": {"Vzz_1e21_V_per_m2": 14.9, "asymmetry": 0.05}}}, "ground_state": {"method": "r²SCAN", "program": "dft", "energy_above_hull_meV_per_atom": 29, "magnetic_order": "none"}, "notes_on_the_results": {"notes": ["By Löwdin's projections, Sb1's p orbital along the axis of Vzz holds 0.75 electrons, and the two across it 0.42 each on average; Sb2's p orbital along the axis of Vzz holds 0.50 electrons, and the two across it 0.49 each on average. These counts move charge from anions to cations, so they compare only between sites with like neighbours, and to about 0.03 electron. In our tests such counts followed large changes of a gradient, but not always those of about 10%.", "The remaining notes are on the crystal's structure and ground state.", "The crystal's relaxation moved far from the starting structure."]}, "run_times": {"this_property": ["r²SCAN single point with electric field gradients (14 atoms, 168 k-points): 14 s on 16 vCPUs (Intel Xeon).", "r²SCAN single point (14 atoms, 168 k-points): 19 s on 16 vCPUs (Intel Xeon).", "Together these used 8.8 vCPU-minutes."]}}